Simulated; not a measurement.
{"material": "CdSe/In₀.₀₆₂₅Al₀.₉₃₇₅As₀.₁₂₅Sb₀.₈₇₅ on Zn₀.₇₅Mg₀.₂₅Te(110)", "family": "junctions between semiconductors of different families", "design": {"substrate": "Zn0.75Mg0.25Te", "face": "110", "first": "CdSe", "second": "In0.0625Al0.9375As0.125Sb0.875"}, "junction": "CdSe/In₀.₀₆₂₅Al₀.₉₃₇₅As₀.₁₂₅Sb₀.₈₇₅ on Zn₀.₇₅Mg₀.₂₅Te(110)", "substrate": "Zn0.75Mg0.25Te", "face": "110", "method": "VASP. Each layer is strained to the substrate's lattice and relaxed in r²SCAN+rVV10. Its band edges are HSE06's, plus the shift that spin–orbit coupling gives the valence edge in r²SCAN. A superlattice of the two, relaxed in r²SCAN, lines them up. An alloy's conduction edge is the centre of its lowest unfolded valley. Its valence edge comes from the centre of its cell's three top levels, split again by the standard three-band formula, with its parents' calculated splitting under this strain and the cell's own strength of spin–orbit coupling.", "check_against_measurements": {"summary": "Against 14 measured junctions between families, the barrier for holes missed by 0.38 eV on average and by up to 0.75. Ten have germanium or its tin alloy as one side, six of them from one laboratory, and all ten steps came out too large in size. Only two join a III–V to a II–VI, and both came out about 0.2 eV too small. The other two, with silicon and copper chloride, came out 0.6 eV too small, and silicon-rich layers were left out of these rules after that was seen. Ten were measured on (001), where the offset depends on the interface's make-up, and all were calculated on (110). Barriers for electrons missed by 0.34 on average, their changes were no better than predicting none, and the gaps weren't scored.", "properties": {"barrier for holes": {"bar": "missed, with values 0.38 eV off on average against a bar of 0.34, though its error in a change is 0.17 where predicting no change has 0.49", "least_change_taken_as_resolved": "0.65 eV"}}, "failed": {"barrier for electrons": "an error in a change of 0.34 eV, against a bar of 0.17 and 0.33 for predicting no change"}}, "limits": "The atoms are at rest and the interfaces abrupt. Each layer is taken as coherent and uniform, whether or not it could be grown so. This method's gaps are mostly too small, by up to about 0.3 eV in cubic III–V compounds, 0.5 in cubic II–VI ones and 0.9 in ZnO, so it can close a narrow gap that is really open. Real interfaces between families mix and dope each other, which is left out. Against the centre of the top levels in cells of 256 atoms, in r²SCAN without spin–orbit coupling, an alloy's valence edge was mostly within 0.04 eV, but up to 0.12 too low in alloys of very unlike anions, whose highest, partly localised level lay up to 0.18 above it. The small cell also mixes the valleys, so the conduction edge can lie 0.3 eV above the cell's lowest level, and is then uncertain by about 0.1.", "definition": "A barrier is the step in energy that a carrier meets in passing from the first layer into the second, as the mean of the superlattice's two interfaces. For electrons it is the second layer's conduction edge less the first's, and for holes the first layer's valence edge less the second's.", "barriers_eV": {"HSE06": {"electrons": 1.3, "holes": -1.076}, "HSE06 with spin–orbit coupling": {"electrons": 1.3, "holes": -1.15}}, "alignment_as_calculated": "of type II, with electrons in the first layer and holes in the second, whose edges lie 0.17 eV apart (within the method's error of touching)", "first_layer": {"material": "CdSe", "cell": "four atoms", "unstrained_a_by_Vegards_law_A": 6.115, "mean_strain_in_plane_percent": 1.03, "strain_along_growth_axis_percent": -1.08, "mean_tensile_stress_in_plane_GPa": 0.8, "mean_bond_lengths_A": {"Cd–Se": 2.657}, "band_gap_eV": {"HSE06": 1.415, "HSE06 with spin–orbit coupling": 1.323}, "HSE06_valleys_above_conduction_edge_eV": {"Γ": [0.0], "L": [1.8, 1.8, 1.93, 1.93], "X": [2.51, 2.51, 2.51], "Δ": [2.61, 2.61, 2.61]}, "r2SCAN_splitting_of_top_two_valence_bands_eV": 0.067, "structure_before_relaxing": {"cell_A": [[4.369, 0.0, 0.0], [0.0, 6.178, 0.0], [0.0, 0.0, 4.297]], "symbols": ["Cd", "Se", "Cd", "Se"], "positions_A": [[0.0, 0.0, 1.074], [0.0, 1.544, 3.223], [2.184, 3.089, 3.223], [2.184, 4.634, 1.074]]}, "structure_after_relaxing": {"cell_A": [[4.369, 0.0, 0.0], [0.0, 6.178, 0.0], [0.0, 0.0, 4.277]], "symbols": ["Cd", "Se", "Cd", "Se"], "positions_A": [[0.0, -0.014, 1.069], [-0.0, 1.558, 3.208], [2.184, 3.075, 3.208], [2.184, 4.647, 1.069]]}}, "second_layer": {"material": "In0.0625Al0.9375As0.125Sb0.875", "cell": "one special quasirandom structure of 32 atoms", "unstrained_a_by_Vegards_law_A": 6.125, "mean_strain_in_plane_percent": 0.87, "strain_along_growth_axis_percent": -0.54, "mean_tensile_stress_in_plane_GPa": 1.1, "mean_bond_lengths_A": {"Al–As": 2.529, "Al–Sb": 2.676, "In–Sb": 2.79}, "band_gap_eV": {"HSE06": 1.639, "HSE06 with spin–orbit coupling": 1.473}, "HSE06_valleys_above_conduction_edge_eV": {"X": [0.02, 0.02, 0.0], "Δ": [0.02, 0.0, 0.0], "L": [0.04, 0.04, 0.16, 0.16], "Γ": [0.21]}, "splitting_of_top_two_valence_bands_from_its_parents_under_this_strain_eV": 0.071, "small_cells_own_highest_level_above_the_valence_edge_eV": 0.019, "structure_before_relaxing": {"cell_A": [[8.737, 0.0, 0.0], [0.0, 12.356, 0.0], [0.0, 0.0, 8.617]], "symbols": ["In", "Sb", "Al", "Sb", "Al", "Sb", "Al", "As", "Al", "Sb", "Al", "Sb", "Al", "Sb", "Al", "Sb", "Al", "As", "Al", "Sb", "Al", "Sb", "Al", "Sb", "Al", "Sb", "Al", "Sb", "Al", "Sb", "Al", "Sb"], "positions_A": [[0.0, 0.0, 1.077], [0.0, 1.544, 3.232], [2.184, 3.089, 3.232], [2.184, 4.634, 1.077], [0.0, 0.0, 5.386], [0.0, 1.544, 7.54], [2.184, 3.089, 7.54], [2.184, 4.634, 5.386], [0.0, 6.178, 1.077], [0.0, 7.722, 3.232], [2.184, 9.267, 3.232], [2.184, 10.812, 1.077], [0.0, 6.178, 5.386], [0.0, 7.722, 7.54], [2.184, 9.267, 7.54], [2.184, 10.812, 5.386], [4.369, 0.0, 1.077], [4.369, 1.544, 3.232], [6.553, 3.089, 3.232], [6.553, 4.634, 1.077], [4.369, 0.0, 5.386], [4.369, 1.544, 7.54], [6.553, 3.089, 7.54], [6.553, 4.634, 5.386], [4.369, 6.178, 1.077], [4.369, 7.722, 3.232], [6.553, 9.267, 3.232], [6.553, 10.812, 1.077], [4.369, 6.178, 5.386], [4.369, 7.722, 7.54], [6.553, 9.267, 7.54], [6.553, 10.812, 5.386]]}, "structure_after_relaxing": {"cell_A": [[8.737, 0.0, 0.0], [0.0, 12.356, 0.0], [0.0, 0.0, 8.615]], "symbols": ["In", "Sb", "Al", "Sb", "Al", "Sb", "Al", "As", "Al", "Sb", "Al", "Sb", "Al", "Sb", "Al", "Sb", "Al", "As", "Al", "Sb", "Al", "Sb", "Al", "Sb", "Al", "Sb", "Al", "Sb", "Al", "Sb", "Al", "Sb"], "positions_A": [[0.013, 0.015, 1.079], [0.013, 1.66, 3.326], [2.294, 3.102, 3.338], [2.203, 4.604, 1.091], [-0.0, -0.003, 5.377], [0.023, 1.654, 7.438], [2.209, 3.19, 7.419], [2.215, 4.62, 5.358], [0.007, 6.143, 1.092], [0.019, 7.697, 3.252], [2.197, 9.242, 3.248], [2.293, 10.778, 1.095], [0.112, 6.059, 5.367], [0.019, 7.697, 7.517], [2.213, 9.266, 7.523], [2.206, 10.851, 5.368], [4.352, 0.114, 1.19], [4.345, 1.585, 3.255], [6.431, 3.015, 3.253], [6.536, 4.609, 1.101], [4.367, 0.091, 5.282], [4.349, 1.574, 7.527], [6.534, 3.103, 7.523], [6.528, 4.639, 5.364], [4.364, 6.166, 1.077], [4.352, 7.678, 3.264], [6.541, 9.217, 3.264], [6.444, 10.774, 1.095], [4.261, 6.074, 5.382], [4.351, 7.678, 7.504], [6.525, 9.241, 7.506], [6.53, 10.85, 5.368]]}}, "superlattice_before_relaxing": {"cell_A": [[8.737, 0.0, 0.0], [0.0, 12.356, 0.0], [0.0, 0.0, 34.34]], "symbols": ["Cd", "Se", "Cd", "Se", "Cd", "Se", "Cd", "Se", "Cd", "Se", "Cd", "Se", "Cd", "Se", "Cd", "Se", "Cd", "Se", "Cd", "Se", "Cd", "Se", "Cd", "Se", "Cd", "Se", "Cd", "Se", "Cd", "Se", "Cd", "Se", "Cd", "Se", "Cd", "Se", "Cd", "Se", "Cd", "Se", "Cd", "Se", "Cd", "Se", "Cd", "Se", "Cd", "Se", "Cd", "Se", "Cd", "Se", "Cd", "Se", "Cd", "Se", "Cd", "Se", "Cd", "Se", "Cd", "Se", "Cd", "Se", "In", "Sb", "Al", "Sb", "Al", "Sb", "Al", "As", "Al", "Sb", "Al", "Sb", "Al", "Sb", "Al", "Sb", "Al", "As", "Al", "Sb", "Al", "Sb", "Al", "Sb", "Al", "Sb", "Al", "Sb", "Al", "Sb", "Al", "Sb", "In", "Sb", "Al", "Sb", "Al", "Sb", "Al", "As", "Al", "Sb", "Al", "Sb", "Al", "Sb", "Al", "Sb", "Al", "As", "Al", "Sb", "Al", "Sb", "Al", "Sb", "Al", "Sb", "Al", "Sb", "Al", "Sb", "Al", "Sb"], "positions_A": [[0.0, 12.342, 1.069], [0.0, 1.558, 3.208], [2.184, 3.075, 3.208], [2.184, 4.647, 1.069], [0.0, 12.342, 5.346], [0.0, 1.558, 7.485], [2.184, 3.075, 7.485], [2.184, 4.647, 5.346], [0.0, 12.342, 9.624], [0.0, 1.558, 11.762], [2.184, 3.075, 11.762], [2.184, 4.647, 9.624], [0.0, 12.342, 13.901], [0.0, 1.558, 16.039], [2.184, 3.075, 16.039], [2.184, 4.647, 13.901], [0.0, 6.164, 1.069], [0.0, 7.736, 3.208], [2.184, 9.253, 3.208], [2.184, 10.825, 1.069], [0.0, 6.164, 5.346], [0.0, 7.736, 7.485], [2.184, 9.253, 7.485], [2.184, 10.825, 5.346], [0.0, 6.164, 9.624], [0.0, 7.736, 11.762], [2.184, 9.253, 11.762], [2.184, 10.825, 9.624], [0.0, 6.164, 13.901], [0.0, 7.736, 16.039], [2.184, 9.253, 16.039], [2.184, 10.825, 13.901], [4.369, 12.342, 1.069], [4.369, 1.558, 3.208], [6.553, 3.075, 3.208], [6.553, 4.647, 1.069], [4.369, 12.342, 5.346], [4.369, 1.558, 7.485], [6.553, 3.075, 7.485], [6.553, 4.647, 5.346], [4.369, 12.342, 9.624], [4.369, 1.558, 11.762], [6.553, 3.075, 11.762], [6.553, 4.647, 9.624], [4.369, 12.342, 13.901], [4.369, 1.558, 16.039], [6.553, 3.075, 16.039], [6.553, 4.647, 13.901], [4.369, 6.164, 1.069], [4.369, 7.736, 3.208], [6.553, 9.253, 3.208], [6.553, 10.825, 1.069], [4.369, 6.164, 5.346], [4.369, 7.736, 7.485], [6.553, 9.253, 7.485], [6.553, 10.825, 5.346], [4.369, 6.164, 9.624], [4.369, 7.736, 11.762], [6.553, 9.253, 11.762], [6.553, 10.825, 9.624], [4.369, 6.164, 13.901], [4.369, 7.736, 16.039], [6.553, 9.253, 16.039], [6.553, 10.825, 13.901], [0.013, 0.015, 18.188], [0.013, 1.66, 20.435], [2.294, 3.102, 20.447], [2.203, 4.604, 18.2], [8.737, 12.353, 22.485], [0.023, 1.654, 24.546], [2.209, 3.19, 24.527], [2.215, 4.62, 22.467], [0.007, 6.143, 18.201], [0.019, 7.697, 20.361], [2.197, 9.242, 20.357], [2.293, 10.778, 18.204], [0.112, 6.059, 22.476], [0.019, 7.697, 24.626], [2.213, 9.266, 24.632], [2.206, 10.851, 22.477], [4.352, 0.114, 18.299], [4.345, 1.585, 20.364], [6.431, 3.015, 20.362], [6.536, 4.609, 18.21], [4.367, 0.091, 22.391], [4.349, 1.574, 24.636], [6.534, 3.103, 24.632], [6.528, 4.639, 22.473], [4.364, 6.166, 18.186], [4.352, 7.678, 20.373], [6.541, 9.217, 20.373], [6.444, 10.774, 18.204], [4.261, 6.074, 22.491], [4.351, 7.678, 24.613], [6.525, 9.241, 24.615], [6.53, 10.85, 22.477], [0.013, 0.015, 26.803], [0.013, 1.66, 29.051], [2.294, 3.102, 29.062], [2.203, 4.604, 26.815], [8.737, 12.353, 31.101], [0.023, 1.654, 33.162], [2.209, 3.19, 33.143], [2.215, 4.62, 31.083], [0.007, 6.143, 26.816], [0.019, 7.697, 28.977], [2.197, 9.242, 28.972], [2.293, 10.778, 26.819], [0.112, 6.059, 31.091], [0.019, 7.697, 33.241], [2.213, 9.266, 33.247], [2.206, 10.851, 31.092], [4.352, 0.114, 26.915], [4.345, 1.585, 28.979], [6.431, 3.015, 28.977], [6.536, 4.609, 26.826], [4.367, 0.091, 31.007], [4.349, 1.574, 33.251], [6.534, 3.103, 33.247], [6.528, 4.639, 31.088], [4.364, 6.166, 26.801], [4.352, 7.678, 28.988], [6.541, 9.217, 28.988], [6.444, 10.774, 26.819], [4.261, 6.074, 31.107], [4.351, 7.678, 33.228], [6.525, 9.241, 33.231], [6.53, 10.85, 31.092]]}, "superlattice_after_relaxing": {"cell_A": [[8.737, 0.0, 0.0], [0.0, 12.356, 0.0], [0.0, 0.0, 34.34]], "symbols": ["Cd", "Se", "Cd", "Se", "Cd", "Se", "Cd", "Se", "Cd", "Se", "Cd", "Se", "Cd", "Se", "Cd", "Se", "Cd", "Se", "Cd", "Se", "Cd", "Se", "Cd", "Se", "Cd", "Se", "Cd", "Se", "Cd", "Se", "Cd", "Se", "Cd", "Se", "Cd", "Se", "Cd", "Se", "Cd", "Se", "Cd", "Se", "Cd", "Se", "Cd", "Se", "Cd", "Se", "Cd", "Se", "Cd", "Se", "Cd", "Se", "Cd", "Se", "Cd", "Se", "Cd", "Se", "Cd", "Se", "Cd", "Se", "In", "Sb", "Al", "Sb", "Al", "Sb", "Al", "As", "Al", "Sb", "Al", "Sb", "Al", "Sb", "Al", "Sb", "Al", "As", "Al", "Sb", "Al", "Sb", "Al", "Sb", "Al", "Sb", "Al", "Sb", "Al", "Sb", "Al", "Sb", "In", "Sb", "Al", "Sb", "Al", "Sb", "Al", "As", "Al", "Sb", "Al", "Sb", "Al", "Sb", "Al", "Sb", "Al", "As", "Al", "Sb", "Al", "Sb", "Al", "Sb", "Al", "Sb", "Al", "Sb", "Al", "Sb", "Al", "Sb"], "positions_A": [[0.008, 12.283, 0.958], [0.003, 1.349, 3.217], [2.187, 2.859, 3.104], [2.185, 4.508, 0.955], [0.003, 12.143, 5.356], [0.003, 1.371, 7.478], [2.188, 2.894, 7.434], [2.186, 4.433, 5.261], [0.001, 12.148, 9.611], [0.002, 1.356, 11.749], [2.187, 2.878, 11.743], [2.186, 4.446, 9.596], [0.0, 12.131, 13.886], [-0.001, 1.47, 15.937], [2.185, 3.02, 16.146], [2.183, 4.45, 13.883], [0.0, 6.124, 0.95], [-0.004, 7.534, 3.216], [2.185, 9.035, 3.172], [2.184, 10.665, 1.027], [0.003, 5.96, 5.354], [0.0, 7.535, 7.493], [2.186, 9.062, 7.452], [2.187, 10.625, 5.303], [0.001, 5.974, 9.649], [0.001, 7.542, 11.799], [2.185, 9.065, 11.732], [2.188, 10.633, 9.595], [0.001, 5.965, 13.944], [-0.006, 7.567, 16.123], [2.203, 9.165, 16.122], [2.184, 10.614, 13.885], [4.363, 12.287, 0.89], [4.368, 1.336, 3.175], [6.551, 2.85, 3.168], [6.555, 4.501, 1.041], [4.367, 12.156, 5.346], [4.367, 1.36, 7.496], [6.551, 2.886, 7.453], [6.552, 4.441, 5.299], [4.368, 12.165, 9.664], [4.367, 1.343, 11.842], [6.551, 2.868, 11.729], [6.551, 4.451, 9.599], [4.368, 12.131, 14.009], [4.374, 1.411, 16.174], [6.556, 3.027, 16.104], [6.554, 4.456, 13.851], [4.371, 6.106, 0.983], [4.374, 7.537, 3.23], [6.554, 9.054, 3.149], [6.555, 10.657, 0.978], [4.366, 5.958, 5.36], [4.368, 7.537, 7.489], [6.552, 9.064, 7.445], [6.551, 10.629, 5.293], [4.367, 5.974, 9.637], [4.368, 7.545, 11.777], [6.552, 9.066, 11.737], [6.549, 10.632, 9.595], [4.367, 5.943, 13.895], [4.37, 7.543, 16.058], [6.529, 9.187, 16.148], [6.553, 10.614, 13.894], [0.007, 0.115, 18.229], [0.014, 1.86, 20.409], [2.298, 3.305, 20.512], [2.205, 4.77, 18.287], [8.736, 12.541, 22.468], [0.021, 1.833, 24.544], [2.206, 3.372, 24.566], [2.212, 4.811, 22.521], [0.001, 6.268, 18.197], [0.02, 7.879, 20.329], [2.197, 9.431, 20.389], [2.312, 10.941, 18.232], [0.111, 6.248, 22.461], [0.018, 7.885, 24.613], [2.211, 9.452, 24.664], [2.204, 11.034, 22.51], [4.358, 0.264, 18.336], [4.342, 1.776, 20.369], [6.424, 3.213, 20.398], [6.532, 4.767, 18.241], [4.367, 0.27, 22.39], [4.349, 1.76, 24.627], [6.536, 3.286, 24.664], [6.53, 4.826, 22.51], [4.367, 6.3, 18.151], [4.349, 7.854, 20.33], [6.539, 9.392, 20.429], [6.425, 10.942, 18.283], [4.261, 6.262, 22.473], [4.351, 7.866, 24.602], [6.525, 9.426, 24.652], [6.531, 11.033, 22.519], [0.012, 0.193, 26.807], [0.011, 1.845, 29.054], [2.292, 3.287, 29.085], [2.201, 4.794, 26.843], [8.734, 12.549, 31.112], [0.022, 1.76, 33.239], [2.187, 3.316, 33.157], [2.209, 4.794, 31.122], [0.005, 6.33, 26.797], [0.018, 7.88, 28.951], [2.2, 9.421, 29.018], [2.296, 10.957, 26.857], [0.113, 6.236, 31.052], [0.022, 7.877, 33.158], [2.193, 9.422, 33.275], [2.209, 11.047, 31.137], [4.353, 0.296, 26.896], [4.345, 1.777, 28.939], [6.43, 3.207, 29.016], [6.536, 4.796, 26.856], [4.369, 0.289, 30.946], [4.352, 1.762, 33.154], [6.555, 3.234, 33.299], [6.534, 4.814, 31.155], [4.364, 6.353, 26.791], [4.352, 7.849, 28.986], [6.539, 9.394, 29.027], [6.443, 10.953, 26.856], [4.26, 6.26, 31.118], [4.347, 7.877, 33.216], [6.544, 9.382, 33.233], [6.527, 11.042, 31.127]]}, "run_times": ["r²SCAN+rVV10 relaxation of a strained layer in VASP, 2 runs (4 to 32 atoms): 130 to 1,157 s each on 16 vCPUs (Intel Xeon).", "r²SCAN and HSE06 levels of a strained layer in VASP, 2 runs (4 to 32 atoms): 184 to 884 s each on 16 vCPUs (AMD EPYC, Intel Xeon).", "r²SCAN levels of a strained layer, without and with spin–orbit coupling, in VASP, 2 runs (4 to 32 atoms): 51 to 1,001 s each on 16 vCPUs (AMD EPYC, Intel Xeon).", "r²SCAN relaxation of the superlattice in VASP (128 atoms): 2,314 s on 60 vCPUs (Intel Xeon)."]}